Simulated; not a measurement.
{"formula": "Li2SnSe3", "space_group": "Cc", "property": "point defect", "of": {"defect": "Se vacancy", "site": ["Se", "4a", 0.1235, 0.0972, 0.3746]}, "method": {"name": "r²SCAN+rVV10 supercell at one k-point, searched from several starting structures in PBEsol, corrected for its size, and set against HSE06's band edges", "program": "VASP 6.6.1, with our DFT code for the band edges and the permittivity, and pydefect 0.10.1 for the correction", "known_error": "Seven anion vacancies' levels were 0.6 eV from measured ones on average; formation energies were 0.5 eV off for Schottky and Frenkel pairs, nearly all in halides, and a like calculation of neutral oxygen vacancies was 0.8 eV off."}, "notes": ["The remaining notes are on the crystal's structure and ground state.", "The gap in r²SCAN+rVV10 is typically 20 to 30% too narrow, by our tests."], "caution": "Some of these results are doubtful; see the notes after them.", "values": {"host_band_gap_eV": 2.21, "stable_charges": [2, 1, 0], "further_charges_may_be_stable": true, "transition_levels": [{"charges": "+2/+1", "above_valence_band_eV": 0.15, "below_conduction_band_eV": 2.06}, {"charges": "+1/0", "above_valence_band_eV": 0.44, "below_conduction_band_eV": 1.77}], "formation_energy_with_fermi_level_at_valence_band_top_eV": {"+2": 0.3, "+1": 0.45, "0": 0.89}, "formation_energy_with_fermi_level_in_mid_gap_eV": 0.89, "growth_for_these_energies": {"favours_the_defect": "most", "chemical_potentials_from_elements_at_0_K_eV": {"Se": -0.46}, "in_equilibrium_with": ["solid Li₄SnSe₄ from the Materials Project", "solid SnSe from the Materials Project"]}, "opposite_growth": {"chemical_potentials_from_elements_at_0_K_eV": {"Se": 0.0}, "in_equilibrium_with": ["elemental Se"], "adds_to_formation_energy_eV": 0.46}, "unpaired_electrons": {"+2": 0, "+1": 1, "0": 0}, "capture_of_a_carrier": {"charge_before": 1, "captures": "electron", "zero_phonon_line_eV": 1.77, "relaxation_energy_eV": 0.69, "mean_phonon_energy_meV": 22, "huang_rhys_factor": 31.2, "classical_barrier_to_nonradiative_capture_eV": 0.42, "emission_peak_if_radiative_eV": 1.07, "emission_width_at_300_K_eV": 0.46}}, "structure": {"cell": {"a": 12.522, "b": 7.21, "c": 7.826, "beta": 120.98}, "sites": [["Li", "4a", 0, 0.0658, 0], ["Li", "4a", 0.1739, 0.4123, 0.5264], ["Sn", "4a", 0.3172, 0.0852, -0.0068], ["Se", "4a", 0.1235, 0.0972, 0.3746], ["Se", "4a", 0.2921, 0.4174, 0.897], ["Se", "4a", 0.4575, 0.0797, 0.3828]], "relaxed_in": "r²SCAN+rVV10", "starting_structure": "a measured one from the Crystallography Open Database"}, "ground_state": {"method": "r²SCAN+rVV10", "program": "our DFT code", "energy_above_hull_meV_per_atom": 0, "magnetic_order": "none"}, "notes_on_the_results": {"notes": ["Charges from +2 to 0 were calculated, in a supercell of 48 atoms whose images lie 10.6 Å apart. There, at one mean-value k-point, away from Γ, VASP relaxed nine defect structures with PBEsol, and then, with r²SCAN+rVV10, the best at each charge that the defect held. A relaxation stops, often at its first step in the second functional, once it is predicted to gain under 4 meV more in the first or 8 meV in the second, and that gain is counted. One that runs out of steps may have up to 50 meV left. The size correction (after Kumagai and Oba) uses a static permittivity of 7.1 to 9.6 by axis. Of two sites it is on the one that is lowest at a charge of +2, by 0.06 eV in PBEsol. Its other charges were started only there, and on another site its levels may differ.", "Aligned by the mean electrostatic potential, HSE06's valence-band top lies 0.32 eV below r²SCAN+rVV10's, and its conduction-band bottom 0.21 eV above r²SCAN+rVV10's, whose gap is 1.68 eV with the supercell's settings. These values leave out spin–orbit coupling, which narrows the ground state's gap by 0.07 eV. Unless it is said below, a deep level stays put while those edges move, so its depth changes by that edge's shift.", "At a charge of +2, one Li atom nearby moves 1.2 Å away from the site, and then has 4 Se at 2.51 to 2.73 Å. At a charge of +1, with one unpaired electron and 74% of the atoms' spin on one Sn and two Se, one Li atom nearby moves 1.1 Å away from the site, and then has 4 Se at 2.49 to 2.72 Å. At a charge of 0, one Li atom nearby moves 1.1 Å away from the site, and then has 4 Se at 2.49 to 2.71 Å.", "At a charge of +1 the defect can capture an electron from the conduction-band bottom, which frees 1.77 eV. The atoms then move, by 6.4 amu^½ Å in mass-weighted distance, and give 0.69 eV to phonons, so the emission peaks at 1.07 eV. Of that relaxation, 0.11 eV is the correction for the cell's size, mostly for the ions' polarisation beyond it. The motion and its forces are only those within the cell. By the forces that set off that motion, the phonons' mean energy is 22 meV, and so the Huang–Rhys factor is 31. That makes the band 0.29 eV wide at half its height in the cold, and 0.46 eV at 300 K. The two states' parabolas cross 0.42 eV up, which is the classical barrier to capture without light. Any error in HSE06's gap passes into these energies. Stiff modes rule the phonons' mean energy, so the Huang–Rhys factor is a lower bound. In our tests in GaN, this method's emission peaks were 0.15 to 0.9 eV too low.", "It didn't settle on every site, so a lower one may have been missed. No run was made at a negative charge, since the search stops where PBEsol shows no level of the defect's own for more electrons, so such a state isn't ruled out. That near the valence-band top, and at so high a charge, (+2/+1) may not lie in the gap at all, given the error of the correction for the cell's size.", "The level (+2/+1) lies inside r²SCAN's own valence band, and would leave the gap if it moved with that edge to HSE06's. By this method, the last hole at a charge of +2 is bound hardly more deeply, if at all, than one that traps itself in the perfect crystal, which gains 0.15 eV with its self-interaction avoided. So it may belong or pass to the host, and that charge may not be stable. Only the nearest neighbours are listed, so longer bonds may be left out."]}, "run_times": {"this_property": ["Our DFT code, r²SCAN single point, 2 runs (12 atoms): 12 s (36 k-points) and 18 s (5×5×5 k-mesh) on 4 vCPUs (AMD EPYC 9R45).", "Our DFT code, r²SCAN single point with band energies, 3 runs (12 atoms): from 23 s (36 k-points, bands at 5 k-points) to 43 s (36 k-points, bands at 75 k-points) on 4 vCPUs (Intel Xeon), summing to 99 s.", "Our DFT code, HSE06 single point (12 atoms, 36 k-points): 84 s on 16 vCPUs (Intel Xeon).", "Our DFT code, r²SCAN DFPT Γ-point phonons, permittivity and Born charges with their ground state (12 atoms, 48 k-points, further k-points of its own for the field's response): 95 s on 16 vCPUs (AMD EPYC).", "pydefect, finite-size charge corrections, 9 runs: 2 to 3 s each on 4 vCPUs, summing to 20 s.", "Its runs, timed or not, include those on the perfect crystal, and any on an element, but not those behind its hull of competing phases."]}}